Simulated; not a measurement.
{"formula": "GaAl(PO4)2", "space_group": "C2", "property": "electronic permittivity and Born charges", "method": {"name": "HSE06 perturbation theory, with the ions held, on the structure from r²SCAN", "program": "dft", "known_error": "In our tests of HSE06 on 19 crystals without moments, the electronic permittivity was typically 2% from the measured one, and at worst 35% too low."}, "notes": ["The indices and the reflectance, at normal incidence, hold well below the gap and above the vibrations, and the polarisability is by Clausius and Mossotti's relation. A single permittivity is a mean over directions, and the single index and the reflectance follow from the mean electronic permittivity. The principal indices are listed lowest first, and the birefringence is their spread.", "Tensors have x along a and y in the plane of a and b, and a Born tensor is that of the atom at its site's listed position, with a row for each direction of the field. An element's sites are numbered in the structure's order.", "The structure's stability wasn't tested in HSE06.", "The remaining notes are on the crystal's structure and ground state.", "The gap in r²SCAN is typically 20 to 30% too narrow, by our tests."], "values": {"electronic_permittivity": 2.25, "refractive_index": 1.5, "principal_refractive_indices": [1.496, 1.502, 1.503], "birefringence": 0.007, "reflectance_below_the_gap": 0.04, "electronic_polarisability_Å3_per_formula_unit": 12.0, "electronic_permittivity_tensor": [[2.26, 0, 0], [0, 2.26, 0], [0, 0, 2.24]], "born_charges_e": [{"site": "Ga", "mean": 2.91, "tensor": [[2.95, 0, -0.24], [0, 3.0, 0], [0.41, 0, 2.78]]}, {"site": "Al", "mean": 2.91, "tensor": [[2.89, 0, 0.19], [0, 2.92, 0], [-0.46, 0, 2.92]]}, {"site": "P", "mean": 3.54, "tensor": [[3.6, 0.03, 0.19], [0.12, 3.52, 0.44], [-0.15, -0.65, 3.52]]}, {"site": "O1", "mean": -1.61, "tensor": [[-1.5, -0.76, 0.35], [-0.72, -1.92, 0.44], [0.38, 0.65, -1.41]]}, {"site": "O2", "mean": -1.61, "tensor": [[-1.44, 0.65, -0.44], [0.58, -1.93, 0.5], [-0.34, 0.66, -1.48]]}, {"site": "O3", "mean": -1.64, "tensor": [[-1.82, -0.46, 0.64], [-0.51, -1.33, 0.45], [0.79, 0.33, -1.76]]}, {"site": "O4", "mean": -1.59, "tensor": [[-1.75, 0.47, -0.72], [0.58, -1.31, 0.53], [-0.65, 0.28, -1.72]]}]}, "structure": {"cell": {"a": 7.044, "b": 7.028, "c": 6.911, "beta": 90.53}, "sites": [["Ga", "2a", 0, 0, 0], ["Al", "2b", 0, 0.6208, 0.5], ["P", "4c", 0.1871, 0.3086, 0.7498], ["O", "4c", 0.0551, 0.1387, 0.7855], ["O", "4c", 0.0682, 0.4833, 0.6981], ["O", "4c", 0.1836, 0.7655, 0.421], ["O", "4c", 0.1991, 0.8452, 0.0634]], "relaxed_in": "r²SCAN", "starting_structure": "a calculated one from the Materials Project"}, "ground_state": {"method": "r²SCAN", "program": "dft", "energy_above_hull_meV_per_atom": 8, "magnetic_order": "none"}, "run_times": {"this_property": ["HSE06 single point (12 atoms, 18 k-points): 26 s on 16 vCPUs (Intel Xeon).", "HSE06 DFPT permittivity and Born charges with their ground state (12 atoms, 18 k-points, further k-points of its own for the field's response): 44 s on 16 vCPUs (Intel Xeon).", "Together these used 19 vCPU-minutes."]}}